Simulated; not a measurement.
{"formula": "Ca3V2O8", "space_group": "C2/m", "property": "electric field gradients and quadrupole couplings", "method": {"name": "r²SCAN", "program": "dft", "known_error": "In our tests on 74 crystals, 83 quadrupole couplings of various elements lay typically 10% from the measured ones, and within 25% four times in five, though small ones can be far off."}, "notes": ["The gradients are for atoms at rest. Vzz is the tensor's principal value of largest size. A coupling is the size of eQVzz/h, for the isotope's tabulated quadrupole moment Q (Stone, IAEA, INDC(NDS)-0833, 2021). A site's number counts its element's sites in the structure's order.", "The remaining notes are on the crystal's structure and ground state.", "In our tests on thirteen oxides of pentavalent V, the gap in r²SCAN was from 13% narrower than the measured one to 30% wider, and more often wider."], "values": {"sites": {"Ca1": {"Vzz_1e21_V_per_m2": -5.37, "asymmetry": 0.19, "isotope": "43Ca", "quadrupole_coupling_size_MHz": 5.3, "highest_NQR_line_MHz": 1.13}, "Ca2": {"Vzz_1e21_V_per_m2": -5.61, "asymmetry": 0.26, "isotope": "43Ca", "quadrupole_coupling_size_MHz": 5.53, "highest_NQR_line_MHz": 1.18}, "V": {"Vzz_1e21_V_per_m2": 1.49, "asymmetry": 0.29, "Vzz_axis": "at 74° to its shortest bond (to O)", "isotope": "51V", "quadrupole_coupling_size_MHz": 1.88, "highest_NQR_line_MHz": 0.399}, "O1": {"Vzz_1e21_V_per_m2": -1.78, "asymmetry": 0.58, "isotope": "17O", "quadrupole_coupling_size_MHz": 1.1, "highest_NQR_line_MHz": 0.312}, "O2": {"Vzz_1e21_V_per_m2": 1.06, "asymmetry": 0.47, "isotope": "17O", "quadrupole_coupling_size_MHz": 0.657, "highest_NQR_line_MHz": 0.19}, "O3": {"Vzz_1e21_V_per_m2": -1.97, "asymmetry": 0.71, "isotope": "17O", "quadrupole_coupling_size_MHz": 1.22, "highest_NQR_line_MHz": 0.338}}}, "structure": {"cell": {"a": 9.819, "b": 5.498, "c": 6.838, "beta": 114.37}, "sites": [["Ca", "2a", 0, 0, 0], ["Ca", "4i", 0.1763, 0, 0.5851], ["V", "4i", 0.3943, 0, 0.2079], ["O", "4i", 0.2577, 0, 0.3055], ["O", "4i", 0.3177, 0, 0.9387], ["O", "8j", -0.0013, 0.2407, 0.2947]], "relaxed_in": "r²SCAN", "starting_structure": "a calculated one from the Materials Project"}, "ground_state": {"method": "r²SCAN", "program": "dft", "energy_above_hull_meV_per_atom": 0, "magnetic_order": "none"}, "notes_on_the_results": {"notes": ["By Löwdin's projections, V's d orbitals hold 3.30 electrons, and dxy + dx²−y² − (dxz + dyz)/2 − dz² is +0.03, with z along the axis of Vzz. These counts move charge from anions to cations, so they compare only between sites with like neighbours, and to about 0.03 electron. A positive imbalance makes Vzz more positive, but uneven p orbitals, which aren't counted, often outweigh it."]}, "run_times": {"this_property": ["r²SCAN single point with electric field gradients (13 atoms, 245 k-points): 8 s on 4 vCPUs (AMD EPYC).", "r²SCAN single point (13 atoms, 245 k-points): 11 s on 4 vCPUs (AMD EPYC).", "Together these used 76 vCPU-seconds."]}}